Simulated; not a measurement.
{"formula": "Li4Pa3S8", "space_group": "C2", "property": "relaxed structure and formation energy", "method": {"name": "r²SCAN", "program": "dft", "known_error": "On compounds of Pa to Cm in our tests, with or without rVV10, it missed over 50 measured formation enthalpies by 0.07 to 0.08 eV per atom and 147 volumes by 2.2% on average. Its competing phases and elements may have used any of our builds. Put on one zero, their energies agreed within 0.13 meV per atom in nine of ten, but about one magnetic run in fifty ended in another state."}, "notes": ["A learned potential took the relaxation's first steps, and DFT finished it. No distortion of lower symmetry was looked for, except any that an order of spins or orbitals brings, so the crystal may be unstable against one.", "The hull is built from a list of measured and predicted phases of these elements, in the same method. Most of those were relaxed by a learned potential and then loosely by DFT, which in a few left the potential's cell as it was.", "In our tests the cohesive energies of Th to Cm missed by up to 1 eV per atom.", "A label such as Li1 counts that element's sites, in the structure's order.", "The formation energy is relative to bcc Li, tetragonal Pa and orthorhombic S₈.", "Our list of phases has no other structure of this formula, so none was compared.", "Few compounds of Pa have been made, so a missing competing phase is likelier than usual.", "A partly filled 5f shell has several states in r²SCAN, and a calculation can end in one that is up to 0.1 eV per atom above the lowest, with another gap and another ranking of the magnetic orders. An order of the 5f electrons can distort a crystal far more here than it really does: in our tests it strained a cubic one by 3.5%.", "The moments on protactinium are the spins alone, without the orbital moment, which opposes the spin and is usually as large or larger. The real moments on protactinium, and their order, may be quite different, or they may vanish.", "Protactinium has no stable isotope, so this crystal is radioactive.", "Its gap is called direct or indirect in the zone of the magnetic cell, which is twice as large as the crystal's primitive cell and folds its bands. r²SCAN puts the filled 5f levels of protactinium too high and the empty ones too low, so the real gap may be much wider than r²SCAN's.", "r²SCAN can choose the wrong magnetic order, or give one to a crystal that really has none."], "caution": "Some of these results are doubtful; see the notes after them.", "structure": {"cell": {"a": 13.711, "b": 8.069, "c": 8, "beta": 125.26}, "sites": [["Li", "2a", 0, 0, 0], ["Li", "2b", 0, 0.4713, 0.5], ["Li", "4c", 0.136, 0.9331, 0.8711], ["Pa", "2a", 0, 0.4519, 0], ["Pa", "4c", 0.2493, 0.2016, 0.5007], ["S", "4c", 0.0055, 0.2069, 0.2418], ["S", "4c", 0.0074, 0.6892, 0.2505], ["S", "4c", 0.2434, 0.9532, 0.262], ["S", "4c", 0.2458, 0.4508, 0.2605]], "relaxed_in": "r²SCAN", "before_relaxation": {"source": "a calculated one from the Alexandria database", "space_group": "R-3m", "cell": {"a": 7.901, "c": 19.651}, "sites": [["Li", "3a", 0, 0, 0], ["Li", "3b", 0, 0, 0.5], ["Li", "6c", 0, 0, 0.3648], ["Pa", "9d", 0.5, 0, 0.5], ["S", "6c", 0, 0, 0.2425], ["S", "18h", 0.1642, 0.8358, 0.09]]}}, "values": {"formation_energy_eV_per_atom": -1.7, "energy_above_hull_meV_per_atom": 60, "cohesive_energy_eV_per_atom": 4.97, "band_gap_eV": 0.6, "gap_is_direct": true, "least_direct_gap_eV": 0.6, "density_g_per_cm3": 4.49, "volume_Å3_per_atom": 24.09, "magnetic_order": "antiferromagnetic", "kind_of_order_is_decided_in_this_method": true, "net_moment_μB_per_formula_unit": 0.0, "dimensions_of_bonding": 3, "is_polar": true, "nearest_neighbours_Å": {"Li–S": 2.39, "Pa–S": 2.73}, "neighbours": {"Li1": "6 S (2 at 2.52, 2 at 2.76 and 2 at 3.18 Å) and 2 Li at 2.66 Å [LiS₆ octahedron, uneven bonds, angles 76 to 99°]", "Li2": "6 S (2 at 2.71, 2 at 2.88 and 2 at 3.00 Å) [LiS₆ octahedron, uneven bonds, angles 85 to 99°]", "Li3": "4 S at 2.39 to 2.73 Å and 1 Li at 2.66 Å [LiS₄ tetrahedron, uneven bonds, angles 99 to 118°]", "Pa1 and Pa2": "6 S at 2.73 to 2.76 Å [PaS₆ octahedron, angles 86 to 95°]", "S1 and S3": "3 Li at 2.52 to 3.00 Å and 2 Pa at 2.73 to 2.74 Å", "S2": "3 Li (1 at 2.54, 1 at 2.71 and 1 at 3.18 Å) and 2 Pa at 2.73 Å", "S4": "1 Li at 2.39 Å and 3 Pa at 2.76 Å"}, "shortest_distances_of_other_pairs_Å": {"Li–Pa": 3.65, "Pa–Pa": 4.0}, "lowest_mixture_of_other_formulas": [{"formula": "Li3PaS4", "space_group": "P2/c", "share_of_atoms": 0.582, "formation_energy_eV_per_atom": -1.694, "structure_is_from": "Alexandria"}, {"formula": "Pa7S12", "space_group": "P-6", "share_of_atoms": 0.345, "formation_energy_eV_per_atom": -1.924, "structure_is_by_analogy": true}, {"formula": "Li2S", "space_group": "Fm-3m", "share_of_atoms": 0.073, "formation_energy_eV_per_atom": -1.511, "structure_is_from": "the Materials Project"}], "energy_above_that_mixture_meV_per_atom": 60}, "notes_on_the_results": {"notes": ["The crystal's relaxation began in space group R-3m with 15 atoms in the primitive cell, and didn't keep that symmetry.", "Through its 6 S, Li1 shares faces with 2 Li, edges with 6 Pa, and corners with 6 Li (Li–S–Li 168 to 175°). Through its 6 S, Li2 shares edges with 6 Pa, and corners with 12 Li (Li–S–Li 115 to 175°). Through its 4 S, Li3 shares a face with 1 Li, and corners with 3 Li (Li–S–Li 115 to 121°) and 9 Pa. Through its 6 S, each Pa shares edges with 4 Li and 4 Pa, and corners with 6 Li.", "Against the structure on which the magnetic orders were first compared, the lowest one's relaxation strains the crystal by up to 1.8% and shifts atoms by up to 0.37 Å.", "Its bands and formation energy have no values with spin–orbit coupling, since the further runs for that didn't find the crystal's gap again, even without the coupling. In r²SCAN their gaps are 0.42 eV with it and 0.54 eV without it, on their own k-mesh."]}, "run_times": {"relaxation_and_ground_state": ["The learned potential PET-MAD, first guess at the structure, which DFT may not use (15 atoms): 18 s on 4 vCPUs (AMD EPYC).", "r²SCAN single point, 3 runs (15 atoms): from 5 s (98 k-points, light settings) to 8 s (98 k-points, spin-polarised, light settings) on 4 vCPUs (AMD EPYC), summing to 21 s.", "r²SCAN single point, 9 runs (spin-polarised): from 4 s (15 atoms, 128 k-points, light settings) to 60 s (30 atoms, 64 k-points) on 16 vCPUs, summing to 3.9 min.", "r²SCAN relaxation, 5 runs (spin-polarised): from 11 s (15 atoms, 320 k-points, 2 steps) to 1.9 min (30 atoms, 36 k-points, 12 steps) on 16 vCPUs (AMD EPYC), summing to 2.7 min.", "r²SCAN single point with band energies, 3 runs (30 atoms, spin-polarised): from 17 s (24 k-points, bands at 13 k-points) to 3.3 min (64 k-points, bands at 68 k-points) on 16 vCPUs, summing to 5.8 min.", "r²SCAN+SOC single point with band energies, 2 runs (30 atoms, 24 k-points): 61 s (with a search for the band edges over many further k-points) and 63 s (bands at 13 k-points) on 16 vCPUs (AMD EPYC).", "Together these used 3.9 vCPU-hours."]}}